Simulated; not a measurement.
{"formula": "TlCuSb2S4", "space_group": "Cmcm", "property": "relaxed structure and formation energy", "method": {"name": "r²SCAN", "program": "our DFT code", "known_error": "On compounds other than oxides and halides in our tests, it missed measured formation enthalpies by 0.06 eV per atom and volumes by 1.6% on average. Its competing phases and elements may have used any of our builds. Put on one zero, their energies agreed within 0.13 meV per atom in nine of ten, but about one magnetic run in fifty ended in another state."}, "notes": ["A learned potential took the relaxation's first steps, and DFT finished it. No distortion of lower symmetry was looked for, except any that an order of spins or orbitals brings, so the crystal may be unstable against one.", "The values with spin–orbit coupling rest on a further run, with no atom moved. All the others leave it out. In our tests on six compounds, our DFT code and VASP differed by 0.01 eV per atom on average in the coupling's effect on the formation energy.", "The hull is built from a list of measured and predicted phases of these elements, in the same method. Most of those were relaxed by a learned potential and then loosely by DFT, which in a few left the potential's cell as it was.", "In our tests the cohesive energies of 22 transition metals missed by 0.4 eV per atom on average, and a compound carries its elements' errors in proportion.", "Without spin–orbit coupling, which lowers free atoms of Tl, Pb, Bi and Po, the cohesive energy is too high.", "A label such as S1 counts that element's sites, in the structure's order.", "The formation energy is relative to hcp Tl, fcc Cu, rhombohedral Sb and orthorhombic S₈.", "Our list of phases has no other structure of this formula, so none was compared.", "Its two gaps alone don't show whether spin–orbit coupling has inverted the bands.", "r²SCAN puts Cu's and Ag's filled d levels too high, so such a compound's gap is typically 0.6 to 1.1 eV too narrow, and can close."], "caution": "Some of these results are doubtful; see the notes after them.", "values": {"formation_energy_eV_per_atom": -0.299, "energy_above_hull_meV_per_atom": 74, "cohesive_energy_eV_per_atom": 3.16, "band_gap_eV": 0.32, "gap_is_direct": true, "least_direct_gap_eV": 0.32, "density_g_per_cm3": 5.68, "volume_Å3_per_atom": 23.36, "magnetic_order": "none", "formation_energy_with_spin_orbit_eV_per_atom": -0.272, "band_gap_with_spin_orbit_eV": 0.26, "least_direct_gap_with_spin_orbit_eV": 0.26, "dimensions_of_bonding": 3, "is_polar": false, "nearest_neighbours_Å": {"Cu–S": 2.26, "Sb–S": 2.72, "Tl–S": 3.15}, "neighbours": {"Tl": "6 S (2 at 3.15 and 4 at 3.33 Å) [distorted TlS₆ trigonal prism; 2 more S at 3.78 Å]", "Cu": "4 S (2 at 2.26 and 2 at 2.40 Å) [CuS₄ tetrahedron, angles 106 to 123°]", "Sb": "6 S (2 at 2.72, 1 at 2.73 and 3 at 2.80 Å) [SbS₆ octahedron, angles 85 to 97°]", "S1": "4 Sb at 2.80 Å", "S2": "2 Cu at 2.26 Å (123° apart), 2 Sb at 2.80 Å and 2 Tl at 3.15 Å", "S3": "1 Cu at 2.40 Å, 3 Sb (2 at 2.72 and 1 at 2.73 Å) and 2 Tl at 3.33 Å"}, "shortest_distances_of_other_pairs_Å": {"Cu–Sb": 3.37, "Tl–Cu": 3.53, "Sb–Sb": 3.95, "Tl–Tl": 3.97, "Cu–Cu": 3.97}, "lowest_mixture_of_other_formulas": [{"formula": "TlSbS2", "space_group": "P-1", "share_of_atoms": 0.389, "formation_energy_eV_per_atom": -0.42}, {"formula": "Cu9Sb4S12", "space_group": "R3", "share_of_atoms": 0.347, "formation_energy_eV_per_atom": -0.347, "structure_is_by_analogy": true}, {"formula": "TlSb3S5", "space_group": "P2_1/c", "share_of_atoms": 0.25, "formation_energy_eV_per_atom": -0.359, "structure_is_from": "the Materials Project"}, {"formula": "Sb", "share_of_atoms": 0.014}], "energy_above_that_mixture_meV_per_atom": 74}, "structure": {"cell": {"a": 3.971, "b": 13.342, "c": 14.11}, "sites": [["Tl", "4c", 0, 0.1025, 0.25], ["Cu", "4c", 0, 0.8377, 0.25], ["Sb", "8f", 0, 0.3654, 0.0584], ["S", "4a", 0, 0, 0], ["S", "4c", 0, 0.4193, 0.25], ["S", "8f", 0, 0.2633, 0.6093]], "relaxed_in": "r²SCAN", "before_relaxation": {"source": "a calculated one from the Alexandria database", "space_group": "Cmcm", "cell": {"a": 3.99, "b": 13.456, "c": 14.19}, "sites": [["Tl", "4c", 0, 0.1042, 0.25], ["Cu", "4c", 0, 0.8397, 0.25], ["Sb", "8f", 0, 0.3659, 0.0584], ["S", "4a", 0, 0, 0], ["S", "4c", 0, 0.4205, 0.25], ["S", "8f", 0, 0.2625, 0.6092]]}}, "notes_on_the_results": {"notes": ["With a gap as narrow as this crystal's, r²SCAN can put the wrong valley lowest, as it does in Ge.", "Through its 6 S, Tl shares faces with 2 Tl, edges with 3 Cu and 2 Sb, and corners with 2 Cu and 12 Sb. Through its 4 S, Cu shares edges with 3 Tl and 4 Sb, and corners with 2 Tl, 2 Cu (Cu–S–Cu 123°) and 2 Sb. Through its 6 S, Sb shares edges with 1 Tl, 2 Cu and 5 Sb, and corners with 6 Tl, 1 Cu and 3 Sb (Sb–S–Sb 150 to 180°).", "No moments survive from a start with parallel spins.", "The band gap is direct, at the zone-boundary point k = (0, 1, 0). Here k is in the reciprocal axes of the conventional cell."]}, "run_times": {"relaxation_and_ground_state": ["The learned potential PET-MAD, first guess at the structure, which DFT may not use (16 atoms): 12 s on 4 vCPUs (Intel Xeon).", "Our DFT code, r²SCAN single point, 3 runs (16 atoms): from 11 s (40 k-points) to 39 s (160 k-points) on 4 vCPUs (Intel Xeon), summing to 72 s.", "Our DFT code, r²SCAN relaxation, 2 runs (16 atoms): 11 s (180 k-points, 2 steps) and 16 s (54 k-points, 7 steps) on 16 vCPUs (Intel Xeon).", "Our DFT code, r²SCAN single point with band energies (16 atoms, 80 k-points, bands at 84 k-points): 14 s on 16 vCPUs (Intel Xeon).", "Our DFT code, r²SCAN single point with band energies, 2 runs (16 atoms, 80 k-points): 22 s (bands at 10 k-points) and 24 s (bands at 14 k-points) on 4 vCPUs (Intel Xeon).", "Our DFT code, r²SCAN+SOC single point with band energies, 2 runs (16 atoms, 40 k-points): 17 s (bands at 11 k-points) and 18 s (with a search for the band edges over many further k-points) on 16 vCPUs (Intel Xeon).", "Together these used 29 vCPU-minutes."]}}